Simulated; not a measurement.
{"property": "adsorption energy", "adsorbate": "Zr(NMe2)4", "adsorbate_name": "tetrakis(dimethylamido)zirconium", "adsorbate_formula": "C8H24N4Zr", "surface": "bare anatase TiO₂(101)", "series": ["Adsorption of compounds of Zr on bare anatase TiO₂(101), changing the ligands", "Adsorption of the compounds M(NMe2)4 on bare anatase TiO₂(101), changing the central atom M", "Adsorption of Zr(NMe2)4 on bare oxides, changing the oxide"], "definition": "The energy of the slab with one adsorbate, less those of the relaxed clean slab and the free adsorbate, so that a negative one means binding. It has no zero-point, thermal or spin–orbit term.", "method": "Plane-wave PAW DFT, with a dipole correction and Gaussian smearing of 0.01 eV, extrapolated to none. r²SCAN+rVV10 relaxed the slabs at a cutoff of 570 eV with the Γ point. rev-vdW-DF2, RPBE-D3, HSE06-D3 and ωB97M-V are self-consistent single points on those structures, at 510 eV (570 for ωB97M-V). D3 is the dftd3 library's, with zero damping for RPBE and Becke–Johnson damping for HSE06. The free adsorbate is in a box, at Γ, relaxed from a conformer that the learned potential OrbMol chose. The DFT code's cutoffs are the middle of a smooth edge, and its single points have its search for lower electronic states. The slab's runs have no spin, and that with the adsorbate was tested for a magnetic state.", "slab": "The slab was cut from the bulk crystal, with 4 corrugated layers, of which the lowest is held. Its back is bare and relaxed. Its pattern was then repeated in a wider cell. Its cell has 160 O and 80 Ti, and one adsorbate on one side, which is 0.52 per nm².", "search": "The learned potential PET-MAD with D3 and another learned potential proposed poses from 240 starts and 48 further moves. DFT took a few steps in 10 trials, and went on to relax 2. The search was for the whole molecule, and didn't look for its reactions, whose products may lie much lower. Starts were put in contact, so a barrier may lie between the gas and a structure here.", "known_errors": "Against 25 measured energies of small molecules on bare MgO, TiO₂ and ZnO, r²SCAN+rVV10 passed our check. It missed them by 0.12 eV on average (20% of their mean), always binding too strongly, and changes between like cases by 0.08 eV (23%). The other methods' errors in the energies were 9% in rev-vdW-DF2, 17% in RPBE-D3, 24% in HSE06-D3 and 19% in ωB97M-V. None of those adsorbates had Zr, so this case counts as unchecked. In 76 adsorptions of molecules on silicon and, less often, its oxide and nitride, mostly weak ones, the mean differences from our values corrected to CCSD(T) were 8% (0.05 eV) for r²SCAN+rVV10, 10% for rev-vdW-DF2, 12% for ωB97M-V, 15% for RPBE-D3 and 17% for HSE06-D3. In 70 random cases, two searches that were at least as thorough as this one differed by over 0.05 eV in five (by up to 1.2 eV, or about 50%), and in a sixth only one of them found a minimum with the molecule whole. So a lower structure is missed in a few per cent or more. In 25 cases, 1.3 to 2 times the area moved the energy by 0.02 eV on average (1%), and 0.19 at most. In 27 cases on nine crystalline faces, a slab half as thick again moved it by 0.01 eV on average (1%) and 0.08 at most, but on rutile TiO₂(110) the thickness moved it by up to 0.3 eV (12%).", "doubts": ["Some of these results are doubtful; see the notes after them."], "adsorption_energy_eV": {"r²SCAN+rVV10": -3.77, "rev-vdW-DF2": -3.05, "RPBE-D3": -2.94, "HSE06-D3": -3.93, "ωB97M-V": -3.95}, "agreement": "The 5 functionals agree on the sign. They span 1.01 eV, or 27% of r²SCAN+rVV10's value.", "in_r²SCAN+rVV10": {"geometry": {"about": "A bond here is a distance within 0.4 Å of the sum of two covalent radii, or 0.3 Å with H.", "binding": "Its Zr is bonded to 3 O of the surface; 3 of its N are each bonded to 1 Ti of the surface.", "bonds_to_the_surface": {"adsorbate Zr (which had bonds to 4 N) to surface O (which had bonds to 2 Ti)": {"ang": [2.1, 2.11], "bond_index_ICOBI": [0.59, 0.55]}, "adsorbate N (which had bonds to 2 C and 1 Zr) to surface Ti (which had bonds to 5 O)": {"ang": [2.1, 2.12, 2.21], "bond_index_ICOBI": [0.59, 0.58, 0.48]}, "adsorbate Zr (which had bonds to 4 N) to surface O (which had bonds to 3 Ti)": {"ang": [2.72], "bond_index_ICOBI": [0.12]}}, "height_of_its_lowest_N_over_the_outermost_O_ang": 1.33, "its_most_changed_bonds_free_and_adsorbed_ang": {"Zr–N": [[2.059, 2.433], [2.058, 2.429], [2.058, 2.382], [2.058, 2.078]], "C–N": [[1.443, 1.478], [1.448, 1.482], [1.448, 1.474], [1.443, 1.469]], "C–H": [[1.101, 1.087], [1.101, 1.088], [1.097, 1.084], [1.1, 1.091]]}, "largest_move_in_the_slab_but_for_H_ang": {"O": 0.49}, "shortest_distance_to_its_periodic_images_ang": 6.89}, "parts_of_the_energy_eV": {"straining_the_slab": 2.67, "straining_the_adsorbate": 3.78, "joining_the_two_in_those_shapes": -10.22}, "rVV10's_term_within_the_whole_eV": -1.15, "bader_charges_e": {"net_on_the_adsorbate's_atoms": 0.46, "at_its_closest_bonds_before_and_after": {"surface O (which had bonds to 2 Ti)": [-1.04, -1.21], "adsorbate N (which had bonds to 2 C and 1 Zr)": [-1.26, -1.21], "surface Ti (which had bonds to 5 O)": [2.29, 2.31], "adsorbate Zr (which had bonds to 4 N)": [2.36, 2.52]}}, "dipole_of_the_free_adsorbate_debye": 0.03, "shift_of_the_vacuum_level_on_adsorption_eV": -0.9, "structure": {"about": "In Å, from the slab's nearest atom, with z along the outward normal.", "cell_ang": [[15.273, 0.0, 0.0], [-6.36, 12.664, 0.0], [0.0, 0.0, 37.0]], "adsorbate": ["Zr -1.41 0.72 1.37", "C -4.23 2.26 1.96", "N -3.83 0.94 1.44", "C -4.76 -0.07 1.95", "H -3.71 3.06 1.44", "H -5.31 2.41 1.80", "H -4.05 2.36 3.03", "H -5.79 0.25 1.81", "H -4.61 -0.26 3.02", "H -4.64 -1.02 1.43", "C -0.48 3.63 2.11", "N 0.20 2.55 1.36", "C 1.45 2.23 2.08", "H 0.11 4.56 2.10", "H -1.45 3.85 1.66", "H -0.64 3.33 3.15", "H 1.82 1.25 1.77", "H 1.28 2.23 3.16", "H 2.24 2.97 1.88", "C -2.36 0.89 4.45", "N -1.34 0.69 3.45", "C -0.10 0.35 4.14", "H -3.35 0.99 4.01", "H -2.16 1.78 5.06", "H -2.40 0.03 5.14", "H 0.71 0.14 3.46", "H 0.22 1.18 4.80", "H -0.24 -0.53 4.79", "C -2.21 -2.46 1.97", "N -1.13 -1.64 1.40", "C 0.12 -2.07 2.02", "H -3.16 -2.27 1.49", "H -1.99 -3.53 1.85", "H -2.31 -2.25 3.05", "H 0.97 -1.50 1.64", "H 0.07 -1.97 3.11", "H 0.31 -3.13 1.80"], "nearest_atoms_of_the_slab": ["O 0.00 0.00 0.00", "Ti -1.01 -1.64 -0.70", "O -2.27 2.05 -0.04", "Ti -3.85 0.97 -0.68", "Ti 0.98 3.41 -0.52", "O -4.76 -2.87 -0.01", "O 2.10 4.71 0.15", "O 0.10 -3.22 -0.66", "O -5.56 1.90 -0.63", "O -0.69 4.43 -0.66", "O 2.16 1.86 -0.66", "O -7.54 -0.36 0.01", "O -1.95 -5.43 0.01", "O -2.71 -0.63 -0.59", "O -5.54 4.69 0.03", "O 2.88 -2.93 0.03", "O -5.05 -0.42 -1.36", "O -0.14 2.17 -1.62", "Ti -3.96 -2.01 -1.43", "O -2.27 -2.96 -1.36", "Ti -6.63 3.53 -0.86", "O -3.08 4.56 -1.32", "Ti 1.83 -4.12 -0.86", "Ti -1.83 3.06 -1.54", "Ti 3.87 0.95 -0.84", "Ti -1.76 6.04 -0.84", "O 4.92 2.15 0.05", "Ti -6.78 0.54 -1.41"]}}, "orbital_levels_from_the_vacuum_eV": {"about": "A thin slab's edges differ from a thick crystal's, and may be those of either face. An empty level within 1.2 eV of the vacuum is left out.", "r²SCAN+rVV10": {"clean_slab_over_the_whole_zone": {"highest_filled": -7.74, "lowest_empty": -5.0}, "free_adsorbate": {"highest_filled": -4.71}, "with_the_adsorbate_on_the_mesh": {"highest_filled": -5.25, "lowest_empty": -4.09, "shares_of_those_on_the_adsorbate": [0.95, 0.0]}}, "HSE06": {"clean_slab_over_the_whole_zone": {"highest_filled": -8.47, "lowest_empty": -4.59}, "free_adsorbate": {"highest_filled": -5.35}, "with_the_adsorbate_on_the_mesh": {"highest_filled": -5.82, "lowest_empty": -3.72, "shares_of_those_on_the_adsorbate": [0.95, 0.0]}}}, "notes_on_the_results": {"doubts": ["It counts as whole, but has 2 Zr–N bonds stretched by over 18%, and so has gone part of the way to a reaction."]}, "runs_below": "They are those on the slab with its adsorbate, and any that ran out of memory. The references' had like inputs, and are left out with their warnings. The first steps were stopped after six on purpose, which the DFT code can call a failure.", "run_times": ["run in the DFT code that needed more memory, 7 runs: 66 to 563 s each on 8 vCPUs (AMD EPYC).", "relaxations with a learned potential, and not DFT (277 atoms): 104 s on one shared H100.", "search for poses with the learned potential PET-MAD-S 1.6.0 and D3 (277 atoms): 6,432 s on 16 vCPUs (AMD EPYC).", "r²SCAN+rVV10 first steps from several poses in the DFT code, 3 runs (277 atoms): 560 to 952 s each on 16 vCPUs (AMD EPYC).", "r²SCAN+rVV10 relaxation, 2 runs (277 atoms): 294 to 298 s each on 16 vCPUs (AMD EPYC).", "r²SCAN+rVV10 single point (277 atoms): 712 s on 16 vCPUs (AMD EPYC).", "rev-vdW-DF2 and RPBE single points (277 atoms): 182 s on 8 vCPUs (AMD EPYC).", "HSE06 single point (277 atoms): 33 s on one H200.", "ωB97M-V single point (277 atoms): 84 s on one H200."]}